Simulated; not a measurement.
{"subject": "ZnO with Sn on 2.78% of the Zn sites (1.2×10²¹ cm⁻³)", "series": ["Dopants on 2.78% of the Zn sites of ZnO (1.2×10²¹ cm⁻³)", "Sn on Zn in ZnO"], "host": {"name": "ZnO", "space_group": "P6_3mc", "conventional_vectors_ang": {"a": [3.235, 0.0, 0.0], "b": [-1.618, 2.802, 0.0], "c": [0.0, 0.0, 5.212]}, "about": "Its lattice was relaxed beforehand in our DFT code, with r²SCAN.", "conduction_edge_at": "Γ", "valence_edge_at": "Γ"}, "cell": {"about": "One neutral dopant in a periodic cell with the undoped lattice, so the dopants form an ordered array, all of them substitutional, with no pairs, clusters or compensating defects. It doesn't show whether so much can be dissolved, or how much of it would be active in a real sample. In particular, one neutral dopant can't form a negative DX centre by taking another's electron.", "formula": "Zn35O36Sn", "nearest_dopants_apart_ang": 9.7, "vectors_ang": [[9.706, 0.0, 0.0], [4.853, 8.406, 0.0], [0.0, 0.0, 10.423]]}, "structure": {"method": "r²SCAN in VASP 6.6.1 (our patched build), on a k-mesh of 3×3×3, through Γ, with our own optimiser. PBEsol first relaxed 6 starts with no symmetry in a cell of 72 atoms: the dopant on its site, with its neighbours moved out or in, with a bond broken in either of two ways, and shaken. r²SCAN then relaxed the lowest few there, each with the symmetry that it nearly had, and the best once more with no symmetry and a bond stretched. That search was repeated in a cell of 32 atoms, where free electrons cost more, and its best form, if new, was tried too. A form with less symmetry is taken only if it's lower by about 0.03 eV. In r²SCAN, a dopant whose valence differs from the replaced atom's began with a moment, and unless one is given lost it, or was lower without it. A hybrid's own relaxation, which wasn't run, might trap a carrier that this leaves free.", "known_error": "The search can miss a lower form for a dopant with two or more spare electrons. ", "site": "Zn site, beside 4 O", "point_group": "3m", "keeps_the_site's_symmetry": true, "dopant's_move_ang": 0.1, "bonds_ang": ["O 2.125", "O 2.125", "O 2.125", "O 2.220"], "the_replaced_atom's_bonds_ang": ["O 1.971", "O 1.971", "O 1.971", "O 1.978"], "atoms_near_the_dopant_ang": ["Sn 0.000 0.000 0.000", "O -1.697 -0.980 -0.822", "O 0.000 1.960 -0.822", "O 1.697 -0.980 -0.822", "O 0.000 0.000 2.220", "Zn -1.674 -0.967 2.600", "Zn 0.000 1.933 2.600", "Zn 1.674 -0.967 2.600", "Zn 1.635 2.827 -0.095", "Zn -1.631 -2.830 -0.095", "Zn 3.266 0.003 -0.095", "Zn 1.630 -2.830 -0.095", "Zn -3.266 0.003 -0.095", "Zn -1.635 2.827 -0.095", "O 0.000 0.000 -3.358", "Zn -1.635 -0.944 -2.816", "Zn 0.000 1.888 -2.816", "Zn 1.635 -0.944 -2.816", "O 1.611 2.803 1.880", "O -1.622 -2.797 1.880", "O 3.233 -0.006 1.880", "O 1.622 -2.797 1.880", "O -3.233 -0.006 1.880", "O -1.611 2.803 1.880", "O 3.236 1.868 -0.716", "O 0.000 -3.736 -0.716", "O -3.236 1.868 -0.716"]}, "lattice_strain": {"method": "r²SCAN in VASP 6.6.1 (our patched build): the doped cell's stress, less the undoped cell's and corrected for the plane waves' cutoff and the forces left on its atoms, over the host's stiffness. This is the strain that would free the cell, to first order, averaged over the dopant's orientations. It includes the free carriers' own effect. The bands below are at the undoped lattice, and the gap's further change is the undoped host's under this strain, in r²SCAN.", "known_error": "Against measured lattices, for 17 dopants in Si, Ge, diamond, GaAs, GaSb and two oxides, the median error in the strain over the dopants' density was 0.25 Å³, or 9%, with every sign right, which passed our check. In those oxides, Nb's in SrTiO₃ was 1% too large, and Sn's in In₂O₃ 37% too small. It has no layered host.", "mean_linear_strain_percent": 0.44, "by_axis_percent": {"across c": 0.288, "along c": 0.744}, "linear_strain_over_the_dopants'_density_ang3": 3.74, "gap's_further_change_eV": -0.025}, "bands": {"method": "Each method is a self-consistent run in VASP 6.6.1 (our patched build) on the structure above, with a Gaussian smearing of 0.08 eV and no spin–orbit coupling. Our own script unfolds its orbitals by projecting them on the host's Bloch states. A doped cell's band edge is where most of the weight of the host's edge state has gone, so the dopant's own states may lie in the gap beyond it. Where the dopant splits degenerate states, an edge or valley is the mean of those that fold onto one k-point of the cell. Changes are from the same cell with no dopant, and an edge's own shift is against the mean potential at the cores of the host's atoms beyond the dopant's neighbours. A share on an atom is that of the weight within all the atoms' spheres. Carriers count as free where over half of their orbital (or 35%, if that gives a whole number of them) lies on the host's few states nearest the edge, or nearly all on its nearest dozen, and the edge itself holds some. Two filled orbitals that share one such state evenly count as one. The plane waves reach 430 eV, with the PAW files O_GW, Sn_d and Zn_GW. Levels are from the doped cell's valence edge, and their ranges are over the k-points that were run. The dopant's own are the states with over a quarter of their weight on it, within the energies that were looked at. For these levels, an edge that isn't well defined is taken as the undoped cell's, aligned by the potential at the cores, or, in a cell with no free carriers or partly filled band, as its lowest empty level, if that is higher.", "known_error": "Which of a dopant's carriers are bound, and its own levels, weren't checked against measurements, and one dopant in a cell can't be a mixture of charge states. Mo on 6.25% of In₂O₃'s In sites has no free electrons here in HSE06, though measured Mo-doped films have 2 to 5×10²⁰ cm⁻³. In our tests on F in ZnO and Al in Si, a cutoff of 620 eV with finer grids moved the meta-GGAs' change of gap, Fermi level and mass by at most 1%. For Al in 54 atoms of Si, a finer k-mesh moved HSE06's by 3%, 1% and under 1%. The array's shape matters. For 147 dopants in two shapes of cell, scaled to one concentration, r²SCAN's change of gap differed by a median of 0.012 eV (28% of it), and for one in ten by over 0.04 eV, or more than its own size.", "HSE06, a screened hybrid": {"k_mesh": "2×2×2, shifted off Γ", "spin": "It was run without spin.", "outcome": "It gives no free carriers.", "undoped_gap_eV": 2.514, "conduction_edge": {"note": "It isn't well defined, since the dopant spreads its weight over levels that lie well apart.", "split_between": [{"shift_eV": -0.803, "weight_percent": 69}, {"shift_eV": 1.023, "weight_percent": 30}]}, "valence_edge": {"shift_eV": -0.02, "weight_kept_percent": 95, "on_the_dopant_percent": 0.1}, "gap_between_the_cell's_filled_and_empty_bands_at_the_k_points_run_eV": 1.144, "impurity_bands_in_the_gap": [{"range_at_its_few_k_points_eV": [1.73, 2.4], "on_the_dopant_percent": 27, "on_its_neighbours_percent": 44, "can_hold_electrons": 2}], "energies_looked_at_eV": [-1.2, 7.0], "notes": ["Its k-mesh is too coarse to give a wide band's mean level or filling, and may part one such band into several entries."]}, "r²SCAN, a meta-GGA": {"k_mesh": "4×4×4, shifted off Γ", "spin": "It was run without spin.", "outcome": "It gives no free carriers.", "undoped_gap_eV": 1.232, "conduction_edge": {"note": "It isn't well defined, since the dopant spreads its weight over levels that lie well apart.", "split_between": [{"shift_eV": -0.435, "weight_percent": 81}, {"shift_eV": 1.196, "weight_percent": 18}]}, "valence_edge": {"shift_eV": -0.011, "weight_kept_percent": 93, "on_the_dopant_percent": 0.1}, "gap_between_the_cell's_filled_and_empty_bands_at_the_k_points_run_eV": 0.647, "impurity_bands_in_the_gap": [{"range_eV": [0.81], "filled_percent": 100, "on_the_dopant_percent": 21, "on_its_neighbours_percent": 41, "can_hold_electrons": 2}], "energies_looked_at_eV": [-1.2, 5.8]}, "TASK, a meta-GGA made for band gaps": {"k_mesh": "4×4×4, shifted off Γ", "spin": "It was run without spin.", "outcome": "It gives no free carriers.", "undoped_gap_eV": 2.069, "conduction_edge": {"note": "It isn't well defined, since the dopant spreads its weight over levels that lie well apart.", "split_between": [{"shift_eV": -0.684, "weight_percent": 68}, {"shift_eV": 0.927, "weight_percent": 31}]}, "valence_edge": {"shift_eV": -0.007, "weight_kept_percent": 94, "on_the_dopant_percent": 0.1}, "gap_between_the_cell's_filled_and_empty_bands_at_the_k_points_run_eV": 0.994, "impurity_bands_in_the_gap": [{"mean_eV": 1.89, "range_eV": [1.39, 2.01], "filled_percent": 100, "on_the_dopant_percent": 24, "on_its_neighbours_percent": 47, "can_hold_electrons": 2}], "energies_looked_at_eV": [-1.2, 6.5]}, "LAK, a meta-GGA made for gaps and bonding": {"k_mesh": "4×4×4, shifted off Γ", "spin": "It was run without spin.", "outcome": "It gives no free carriers.", "undoped_gap_eV": 1.465, "conduction_edge": {"note": "It isn't well defined, since the dopant spreads its weight over levels that lie well apart.", "split_between": [{"shift_eV": -0.463, "weight_percent": 79}, {"shift_eV": 1.155, "weight_percent": 20}]}, "valence_edge": {"shift_eV": -0.011, "weight_kept_percent": 93, "on_the_dopant_percent": 0.1}, "gap_between_the_cell's_filled_and_empty_bands_at_the_k_points_run_eV": 0.708, "impurity_bands_in_the_gap": [{"range_eV": [1.01, 1.82], "filled_percent": 100, "on_the_dopant_percent": 23, "on_its_neighbours_percent": 41, "can_hold_electrons": 2}], "energies_looked_at_eV": [-1.2, 6.0]}}, "run_times": ["PBEsol relaxation of a doped cell in VASP, 12 runs (32 to 72 atoms): 109 to 1,032 s each on 8 vCPUs (AMD EPYC, Intel Xeon).", "r²SCAN relaxation of a doped cell in VASP, 7 runs (32 to 72 atoms): 1,257 to 5,511 s each on 32 vCPUs (AMD EPYC, Intel Xeon).", "r²SCAN relaxation of a doped cell in VASP, 4 runs (32 atoms): 1,389 to 3,839 s each on 16 vCPUs (AMD EPYC, Intel Xeon).", "r²SCAN bands of the doped cell in VASP (72 atoms): 629 s on 32 vCPUs (AMD EPYC).", "r²SCAN stress of the doped cell in VASP (72 atoms): 1,890 s on 16 vCPUs (AMD EPYC).", "r²SCAN stress of the undoped cell in VASP (72 atoms): 1,327 s on 16 vCPUs (AMD EPYC).", "r²SCAN bands of the undoped cell in VASP (72 atoms): 650 s on 32 vCPUs (AMD EPYC).", "r²SCAN bands of the undoped cell with carriers in a uniform background in VASP (72 atoms): 1,123 s on 32 vCPUs (AMD EPYC).", "TASK bands of the doped cell in VASP (72 atoms): 805 s on 32 vCPUs (AMD EPYC).", "TASK bands of the undoped cell in VASP (72 atoms): 728 s on 32 vCPUs (AMD EPYC).", "LAK bands of the doped cell in VASP (72 atoms): 1,067 s on 32 vCPUs (AMD EPYC).", "LAK bands of the undoped cell in VASP (72 atoms): 619 s on 32 vCPUs (AMD EPYC).", "LAK bands of the undoped cell with carriers in a uniform background in VASP (72 atoms): 574 s on 32 vCPUs (AMD EPYC).", "HSE06 bands of the doped cell in VASP (72 atoms): 2,950 s on 32 vCPUs (AMD EPYC).", "HSE06 bands of the undoped cell in VASP (72 atoms): 4,231 s on 32 vCPUs (AMD EPYC)."]}